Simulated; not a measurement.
{"formula": "NaSbO3", "space_group": "Pnma", "property": "spin–orbit splittings at the band edges", "method": {"name": "r²SCAN with spin–orbit coupling", "program": "dft", "known_error": "In our tests on 11 semiconductors with no atom heavier than tellurium, r²SCAN's split-off energies were typically 5% under the measured ones (in Carrier and Wei, arXiv:cond-mat/0403409), while its gaps are usually too narrow, and its spin splittings have had only one test against measurement (Sakano et al., arXiv:1205.3005)."}, "notes": ["The bands, and so the gap, were made self-consistent with spin–orbit coupling, with no atom moved.", "The crystal has an inversion, which with time reversal keeps every level twofold, so no band's spins are split.", "The remaining notes are on the crystal's structure and ground state.", "A real form can lie above another if it is made at high pressure or temperature. DFT can also misrank two forms, as r²SCAN puts rutile above anatase, and hcp Co above bcc.", "The gap in r²SCAN is typically 20 to 30% too narrow, by our tests."], "caution": "The crystal's structure or ground state is in some doubt; see the notes after the results.", "structure": {"cell": {"a": 5.462, "b": 7.677, "c": 5.388}, "sites": [["Na", "4c", 0.04, 0.25, 0.4912], ["Sb", "4a", 0, 0, 0], ["O", "4c", 0.4765, 0.25, 0.5882], ["O", "8d", 0.2052, 0.5454, 0.7027]], "relaxed_in": "r²SCAN", "starting_structure": "a measured one from the Crystallography Open Database"}, "values": {"r²SCAN_gap_without_the_coupling_eV": 2.12, "r²SCAN_gap_with_the_coupling_eV": 2.12, "valence_top_at": "Γ", "conduction_bottom_at": "Γ", "valence_spin_splitting_meV": 0, "valence_spin_splitting_coefficient_α_eV_Å": 0, "conduction_spin_splitting_meV": 0, "conduction_spin_splitting_coefficient_α_eV_Å": 0}, "measured": ["Measured on NaSbO3 (ilmenite, R-3): band gap 3.6 eV."], "ground_state": {"method": "r²SCAN", "program": "dft", "energy_above_hull_meV_per_atom": 49, "magnetic_order": "none"}, "notes_on_the_results": {"notes": ["Without the coupling, the valence edge at Γ has three levels within 110 meV. With it, the second pair of levels there lies 10 meV lower than the first, and the third 111 meV lower. The closest fit to one threefold level has a split-off energy of 10 meV. That doesn't count as a value, since unrelated levels can fit so small an energy by chance.", "Without the coupling, the conduction edge isn't a threefold level that lies clear of the other bands, so it gets no split-off energy.", "The remaining notes are on the crystal's structure and ground state.", "The crystal lies 49 meV per atom above another structure of this formula, a measured one (COD 9005220) in space group R-3."]}, "run_times": {"this_property": ["r²SCAN+SOC single point with band energies (20 atoms, 36 k-points, with a search for the band edges over many further k-points): 11 s on 16 vCPUs (AMD EPYC)."]}}